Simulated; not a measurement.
{"formula": "ZrC", "space_group": "Fm-3m", "property": "the elastic constants, and the bulk, shear and Young's moduli", "method": {"name": "small strains, starting from the crystal as relaxed in vdW-DF2", "program": "VASP 6.6.1", "run_in": "vdW-DF2", "as_run": ["VASP strained the relaxed crystal, in vdW-DF2."], "in_general": "The cell is strained slightly along each independent direction, its atoms are relaxed, and the elastic constants are read from the stresses, in the ground state's own method and magnetic order. The moduli are Hill's means for a dense polycrystal at 0 K. They say how a perfect crystal gives at first, and nothing of when it yields or breaks. Our DFT code, VASP or ABINIT gives the forces and stresses, and our own scripts fit the constants to them. Outside our DFT code they also relax the atoms, and they correct VASP's stress for its cutoff."}, "notes": ["VASP strained the relaxed crystal, in vdW-DF2."], "structure": {"cell": {"a": 4.792}, "sites": [["Zr", "4a", 0, 0, 0], ["C", "4b", 0.5, 0.5, 0.5]], "relaxed_in": "vdW-DF2", "starting_structure": "a measured one from the Crystallography Open Database"}, "values": {"bulk_modulus_in_GPa": 199, "shear_modulus_in_GPa": 147, "Young's_modulus_in_GPa": 355}, "notes_on_the_results": {"notes": ["Elastic constants in GPa (atoms relaxed under strains of about 2%): C₁₁ = 399, C₁₂ = 99.3, C₄₄ = 146.", "A polycrystal, by Hill's mean: bulk modulus 199 GPa, shear modulus 147 GPa, Young's modulus 355 GPa, Poisson's ratio 0.20."]}, "run_times": {"this_calculation": ["The learned potential PET-OMat, finite-difference Hessian to precondition DFT's relaxation, 2 runs (2 atoms): 1 s each on 4 vCPUs (AMD EPYC).", "VASP, vdW-DF2 relaxation in a fixed cell for the elastic constants, 2 runs (2 atoms, 24×24×24 k-mesh, 1 step): 73 to 80 s each on 16 vCPUs (AMD EPYC).", "Together these used 41 vCPU-minutes."]}}